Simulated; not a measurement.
{"formula": "Ba5As2OS", "space_group": "Cmc2_1", "property": "Seebeck coefficient against doping and temperature", "of": {"carriers": "holes"}, "method": {"name": "Boltzmann equation at a constant relaxation time, on r²SCAN's bands with spin–orbit coupling and without rVV10", "program": "The DFT code and BoltzTraP2 26.3.1", "known_error": "In our tests on 18 doped crystals with gaps under 1 eV in r²SCAN, it missed 76 measured coefficients by 24 μV/K in the median, and nine in ten by under 100. Our checks add no k-points between the lines that a note describes, so a value can occasionally be off by several times what they show, above all where many bands cross near an edge, as in a supercell."}, "notes": ["Each mass is that of one parabolic band with as many holes and the same conductivity or Seebeck coefficient. Those are of the holes alone, and count the undoped crystal's own among them.", "The values without an axis are for grains of all orientations side by side.", "While one sign of carrier conducts, the coefficient depends on how the relaxation time changes with energy, and not on its length. The second set of values has scattering in proportion to the density of states, which in doped crystals missed measurements by more, nearly always falling short, and sometimes had the wrong sign.", "The highest power factor is sought among the dopings of 10¹⁷ to 10²¹ per cm³ that give the coefficient the carriers' own sign, and leave the Fermi level within 0.5 eV of the gap.", "Doping only moves the Fermi level in the static crystal's bands, which is crude at 10²¹ per cm³. Phonon drag and polarons are left out, and whether the crystal can be so doped or so heated isn't calculated."], "caution": "Some of these results are doubtful; see the notes after them.", "values": {"net_doping_per_cm3": [1e+18, 1e+19, 1e+20, 1e+21], "seebeck_coefficient_microvolt_per_K": {"300 K": [418, 227, 78, 21], "600 K": [512, 316, 139, 49], "900 K": [373, 377, 194, 75]}, "seebeck_coefficient_with_scattering_by_density_of_states_microvolt_per_K": {"300 K": [365, 175, 32, -53], "600 K": [449, 254, 75, -55], "900 K": [294, 306, 120, -34]}, "seebeck_coefficient_by_axis_microvolt_per_K": {"a": {"300 K": [418, 227, 79, 16], "600 K": [512, 316, 139, 44], "900 K": [420, 376, 193, 71]}, "b": {"300 K": [416, 224, 66, 79], "600 K": [506, 310, 136, 111], "900 K": [531, 392, 215, 130]}, "c": {"300 K": [419, 228, 80, 6], "600 K": [513, 318, 140, 28], "900 K": [170, 371, 191, 54]}}, "conductivity_over_relaxation_time_1e18_per_ohm_m_s": {"300 K": [0.065, 0.63, 5.2, 15], "600 K": [0.052, 0.51, 4.2, 15], "900 K": [0.049, 0.36, 3.1, 14]}, "conductivity_over_relaxation_time_by_axis_1e18_per_ohm_m_s": {"a": {"300 K": [0.14, 1.4, 11, 31], "600 K": [0.11, 1.1, 9.2, 32], "900 K": [0.1, 0.79, 6.8, 30]}, "b": {"300 K": [0.019, 0.18, 1.4, 5.3], "600 K": [0.014, 0.14, 1.1, 5.6], "900 K": [0.012, 0.1, 0.88, 5.4]}, "c": {"300 K": [0.035, 0.35, 2.9, 9.4], "600 K": [0.028, 0.28, 2.4, 8.4], "900 K": [0.033, 0.2, 1.7, 7.4]}}, "undoped_seebeck_coefficient_microvolt_per_K": {"600 K": -80, "900 K": -118}, "undoped_seebeck_coefficient_with_scattering_by_density_of_states_microvolt_per_K": {"600 K": -121, "900 K": -161}, "undoped_seebeck_coefficient_by_axis_microvolt_per_K": {"a": {"600 K": 60, "900 K": -13}, "b": {"600 K": 406, "900 K": 359}, "c": {"600 K": -433, "900 K": -368}}, "undoped_conductivity_over_relaxation_time_1e18_per_ohm_m_s": {"600 K": 0.0015, "900 K": 0.036}, "undoped_conductivity_over_relaxation_time_by_axis_1e18_per_ohm_m_s": {"a": {"600 K": 0.0027, "900 K": 0.064}, "b": {"600 K": 0.00026, "900 K": 0.0054}, "c": {"600 K": 0.0014, "900 K": 0.037}}, "undoped_carriers_of_each_sign_per_cm3": {"600 K": 1.3e+16, "900 K": 3.9e+17}, "fermi_level_below_the_valence_band_top_eV": {"300 K": [-0.06, 0.01, 0.12, 0.35], "600 K": [-0.19, -0.06, 0.09, 0.33], "900 K": [-0.34, -0.17, 0.03, 0.29]}, "conductivity_mass_in_electron_masses": {"300 K": [0.44, 0.44, 0.54, 1.8], "600 K": [0.55, 0.56, 0.66, 1.8], "900 K": [0.77, 0.78, 0.9, 2.0]}, "seebeck_mass_in_electron_masses": {"300 K": [0.56, 0.56, 0.58, 0.71], "600 K": [0.58, 0.58, 0.59, 0.83], "900 K": [0.64, 0.64, 0.66, 0.87]}, "highest_power_factor_over_relaxation_time_1e10_W_per_m_K2_s": {"300 K": 3.9, "600 K": 8.4, "900 K": 12}, "doping_at_that_power_factor_per_cm3": {"300 K": 3e+19, "600 K": 7e+19, "900 K": 1e+20}, "seebeck_coefficient_at_that_power_factor_microvolt_per_K": {"300 K": 140, "600 K": 165, "900 K": 170}, "gap_of_these_bands_eV": 0.81}, "structure": {"cell": {"a": 4.682, "b": 18.909, "c": 13.19}, "sites": [["Ba", "4a", 0, 0.0054, 0], ["Ba", "4a", 0, 0.137, 0.2252], ["Ba", "4a", 0, 0.1733, 0.5848], ["Ba", "4a", 0, 0.2099, 0.8987], ["Ba", "4a", 0, 0.4635, 0.2482], ["As", "4a", 0, 0.3705, 0.5385], ["As", "4a", 0, 0.3875, 0.9123], ["O", "4a", 0, 0.0427, 0.6739], ["S", "4a", 0, 0.2978, 0.2365]], "relaxed_in": "r²SCAN+rVV10", "starting_structure": "a calculated one from the Alexandria database"}, "ground_state": {"method": "r²SCAN+rVV10", "program": "dft", "energy_above_hull_meV_per_atom": 36, "magnetic_order": "none"}, "notes_on_the_results": {"notes": ["The undoped crystal's own electrons and holes change the coefficient by 10 μV/K or more up to 10¹⁸ per cm³ at 900 K, and the second set's often at heavier doping and lower temperature too. Those values hang on the gap, and on giving electrons and holes the same relaxation time. r²SCAN usually makes a gap too narrow. HSE06 gives these bands a gap of 1.12 eV.", "The bands have a gap of 0.81 eV, against a gap of 0.83 eV without spin–orbit coupling.", "The sums count the calculated bands' states within 1.2 eV of the band edges, with BoltzTraP2's limit on the Fermi function's argument (fd._FD_XMAX) set to 60. For the second set, our script finds the mean squared velocity at each energy in bins of 0.005 meV, on up to eight randomly shifted k-meshes.", "BoltzTraP2 interpolated the bands from 432 k-points that symmetry leaves distinct, and misses further points near the edges by about 2 meV. The crystal's lattice planes lie up to 13.2 Å apart, so each k-point near a band edge was put on a line of 16 across the zone, at right angles to those planes. As a check, the sums were repeated with lines of half as many, and with a Fourier series that is smoother from one line to the next, each time with other random shifts. That changes the given tables of Seebeck coefficients and conductivities by 4% or less, with a coefficient's size taken as at least 86 μV/K and at most 500.", "The undoped values hang on the gap, and the coefficient above all on the assumption that electrons and holes have the same relaxation time. At 600 K they hold only for a perfect crystal, since a real one's defects can outnumber so few carriers. At 300 K so few carriers cross the gap that they aren't given.", "The remaining notes are on the crystal's structure and ground state.", "At its size, the gap in r²SCAN+rVV10 is typically 20 to 40% too narrow, by our tests, and can be under half the real one."]}, "run_times": {"this_property": ["r²SCAN single point, 2 runs (18 atoms): 26 s (20 k-points) and 51 s (80 k-points) on 4 vCPUs (AMD EPYC).", "r²SCAN single point with band energies, 2 runs (18 atoms, 40 k-points): 23 s (bands at 18 k-points) and 44 s (bands at 66 k-points) on 16 vCPUs (AMD EPYC).", "r²SCAN+SOC single point with band energies, 3 runs (18 atoms, 48 k-points): from 74 s (bands at 26 k-points) to 1.8 min (bands at 55 k-points) on 16 vCPUs (Intel Xeon), summing to 4.4 min.", "r²SCAN+SOC single point with band energies, 2 runs (18 atoms, 48 k-points, bands at 171 k-points): 7.4 to 7.5 min each on 16 vCPUs (Intel Xeon).", "BoltzTraP2, band interpolation and Boltzmann transport, 3 runs (18 atoms, 32 bands): from 22 s (228 irreducible k-points) to 26 s (432 irreducible k-points) on 4 vCPUs (AMD EPYC), summing to 70 s.", "Together these used 5.6 vCPU-hours."]}}